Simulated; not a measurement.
{"formula": "Ce4ReBr5", "space_group": "C2/m", "property": "band gap", "method": {"name": "HSE06, without phonons or spin–orbit coupling", "program": "dft", "known_error": "In our tests HSE06 left no gap in two magnets that are measured to have one of about 1 eV or more."}, "notes": ["The calculation keeps the crystal's symmetry, so it could miss a gap that needs orbitals or charges to order, or atoms to pair.", "Spin–orbit coupling, which is left out, can open a gap in a partly filled 4d or 5d shell.", "An atomic sphere holds only a third to three quarters of a 4d or 5d ion's spin.", "The remaining notes are on the crystal's structure and ground state.", "r²SCAN+U can choose the wrong magnetic order, or give one to a crystal that really has none."], "caution": "The crystal's structure or ground state is in some doubt; see the notes after the results.", "values": {"band_gap_eV": 0.0, "sizes_of_the_largest_moments_within_atomic_spheres_μB": {"Ce": 1.03, "Re": 0.13}}, "structure": {"cell": {"a": 18.683, "b": 4.275, "c": 9.052, "beta": 106.24}, "sites": [["Ce", "4i", 0.1449, 0, 0.08], ["Ce", "4i", 0.4964, 0, 0.7674], ["Re", "2a", 0, 0, 0], ["Br", "2c", 0, 0, 0.5], ["Br", "4i", 0.3311, 0, 0.1507], ["Br", "4i", 0.3277, 0, 0.67]], "relaxed_in": "r²SCAN+U (U = 1 eV on Ce)", "starting_structure": "a calculated one from the Alexandria database"}, "ground_state": {"method": "r²SCAN+U", "program": "dft", "energy_above_hull_meV_per_atom": 0, "band_gap_eV": 0.0, "band_gap_with_spin_orbit_eV": 0.0, "magnetic_order": "ferromagnetic", "kind_of_order_is_decided_in_this_method": false}, "notes_on_the_results": {"notes": ["Neither spin has a gap at the Fermi level in HSE06.", "The remaining notes are on the crystal's structure and ground state.", "The lowest calculated mixture of competing phases rests on the fitted energy of Ce, with which that metal's compounds are usually off by 0.1 eV for each of its atoms, and seldom by over 0.3. Alloys and other metal-rich compounds of Ce are left out in r²SCAN+U, and one of them might lower the mixture.", "The magnetic order is undecided, since the lowest states are too close to rank with confidence.", "An order of the f orbitals shifts atoms by up to 0.02 Å, which is averaged out in the structure that is given.", "The crystal comes out as a metal with its U, which suits insulators: a U favours moments, and an order of charges or orbitals that would open a gap can be missed."]}, "run_times": {"this_property": ["HSE06 single point with band energies (10 atoms, 63 k-points, bands at 18 k-points, spin-polarised): 3.9 h on 32 vCPUs (Intel Xeon).", "PBEsol+U single point, with its SCF unconverged, 2 runs (10 atoms, 12 k-points, spin-polarised): 6.1 to 6.2 min each on 4 vCPUs (Intel Xeon).", "PBEsol+U single point, with its SCF unconverged (10 atoms, 12 k-points, spin-polarised): 6.0 min on 16 vCPUs (Intel Xeon).", "HSE06 single point, with its SCF unconverged, 2 runs (10 atoms, 63 k-points, spin-polarised): 4.2 to 4.4 min each on 32 vCPUs (Intel Xeon).", "Together these used 133 vCPU-hours."]}}